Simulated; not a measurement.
{"formula": "La2Ni3Ir", "space_group": "R-3m", "property": "Bader charges", "method": {"name": "r²SCAN, with Bader's analysis of the density", "program": "our DFT code", "known_error": "In our tests on over 100 crystals, our DFT code's and VASP's mean charges of an element differed by 0.01 e in the median, and by about 0.3 e at most, in perchlorates, where our DFT code's match a calculation with all the electrons."}, "notes": ["A Bader charge is not an oxidation state: in a salt it's usually smaller, and in an alloy it also counts how the atoms share the space.", "Our own script averages the atoms' charges, and gives any maximum of the density on a bond between two like atoms of a non-metal or metalloid to those atoms.", "Electrons between the atoms, as in an electride, count as an atom's unless the density has a maximum there.", "The values leave out spin–orbit coupling."], "structure": {"cell": {"a": 5.186, "c": 13.078}, "sites": [["La", "6c", 0, 0, 0.3759], ["Ni", "9d", 0.5, 0, 0.5], ["Ir", "3a", 0, 0, 0]], "relaxed_in": "r²SCAN", "starting_structure": "a calculated one from the Alexandria database"}, "values": {"mean_charges_e": {"La": 1.23, "Ni": -0.41, "Ir": -1.24}, "mean_basin_volumes_Å3": {"La": 19.1, "Ni": 14.2, "Ir": 20.7}}, "ground_state": {"method": "r²SCAN", "program": "our DFT code", "energy_above_hull_meV_per_atom": 20, "magnetic_order": "none"}, "run_times": {"this_property": ["Our DFT code, r²SCAN single point with Bader charges (6 atoms, 1,024 k-points): 15 s on 4 vCPUs (AMD EPYC)."]}}